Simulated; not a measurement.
{"formula": "LaZrNi2P2", "space_group": "P-3m1", "property": "orbital make-up of the electronic states", "method": {"name": "r²SCAN, with Löwdin's projections of the states", "program": "our DFT code", "known_error": "In our tests on 61 crystals, our DFT code and VASP agreed within 0.05 eV on a centre and 1 point on a share nine times in ten, but another choice of orbitals often changes a share by 10 to 60% of itself, and typically moves a centre by 0.1 eV, or by 0.3 for an early metal's d and 0.7 for a metal's p."}, "notes": ["Our DFT code projects the states on free atoms' orbitals, made orthogonal by Löwdin's method, and our own script averages over energy, so counts and shares are approximate.", "A shell's centre is the mean energy of the middle 80% of its filled states, over all its element's atoms, and its marks are the means around their 10% and 90% points. Its count includes its share of the bonds, so a formally empty shell has one too.", "Energies are from the Fermi level, and states are counted down to −12 eV, or −17 for La 5d, Zr 4d and P 3p. A shell may have gaps between its marks, so its centre is a mean and needn't be a level. Weight in a distant band can pull a mark far out, and the centre too.", "Densities of states are of both spins, and are converged to about 5%, except beside narrow peaks and in dips. Those at the Fermi level are averaged over about 0.1 eV, so beside a steep edge they take in its tail.", "The rest of the states lies in shells that aren't named, such as most elements' outer s, or in no orbital, as between the atoms. Most metals' empty p shells aren't projected on, so their neighbours' counts and shares take in part of that weight.", "The d shell of La is wide enough to take in part of the neighbours' states, so its weight in the filled states and at the Fermi level can be too high.", "The f shell of La is empty in the free atom, so its count is mixed in from other states, and its weight in the filled states and at the Fermi level depends much on the projection."], "values": {"filled_shells": {"La 5d": {"electrons_per_atom": 2.3, "centre_eV": -2.6, "lower_mark_eV": null, "upper_mark_eV": -0.2}, "La 4f": {"electrons_per_atom": 0.2, "centre_eV": -2.13, "lower_mark_eV": -5.6, "upper_mark_eV": -0.4}, "Zr 4d": {"electrons_per_atom": 3.1, "centre_eV": -2.85, "lower_mark_eV": -7.3, "upper_mark_eV": -0.4}, "Ni 3d": {"electrons_per_atom": 8.9, "centre_eV": -2.28, "lower_mark_eV": -4.2, "upper_mark_eV": -1.0}, "P 3p": {"electrons_per_atom": 3.9, "centre_eV": -4.11, "lower_mark_eV": -5.9, "upper_mark_eV": -1.1}}, "states_at_the_fermi_level_per_eV_per_atom": 0.65, "mean_states_per_eV_per_atom_in_ranges_from_the_fermi_level": {"−1.5 to 0 eV": 0.77, "−0.3 to 0 eV": 0.56, "0 to 0.3 eV": 0.61, "0 to 1.5 eV": 0.38}, "shares_at_the_fermi_level_percent": {"La 5d": 29, "Zr 4d": 29, "Ni 3d": 21, "P 3p": 7, "La 4f": 2, "the rest": 11}, "states_at_the_fermi_level_per_eV_per_atom_of_its_element": {"La 5d": 1.13, "La 4f": 0.079, "Zr 4d": 1.12, "Ni 3d": 0.41, "P 3p": 0.14}}, "structure": {"cell": {"a": 3.848, "c": 7.895}, "sites": [["La", "1a", 0, 0, 0], ["Zr", "1b", 0, 0, 0.5], ["Ni", "2d", "1/3", "2/3", 0.284], ["P", "2d", "1/3", "2/3", 0.726]], "relaxed_in": "r²SCAN", "starting_structure": "a calculated one from the Alexandria database"}, "ground_state": {"method": "r²SCAN", "program": "our DFT code", "energy_above_hull_meV_per_atom": 29, "magnetic_order": "none"}, "notes_on_the_results": {"notes": ["Part of La 5d lies far down, among the s bands, which pull its lower mark down to −8.6 eV, so that isn't given as a value.", "Within 1.5 eV of the Fermi level the density of states, per eV and atom and averaged over about 0.1 eV, is highest (1.36) at −1.10 eV. It stays above half of that from −2.88 to −0.73 eV, which reaches beyond those 1.5 eV. Within 1.5 eV of the Fermi level it is lowest (0.11) at +1.15 eV."]}, "run_times": {"this_property": ["Our DFT code, r²SCAN single point with density of states (6 atoms, 605 k-points, 3,600-point k-mesh for the density of states): 12 s on 16 vCPUs (AMD EPYC)."]}}